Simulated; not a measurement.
{"film": "amorphous In–Ga oxide (In:Ga = 3:1)", "defect": "an oxygen vacancy", "method": "Plane-wave PAW DFT in VASP 6.6.1, with the potentials In_d, Ga_d_GW, Zn, O and H, at 450 eV, in a periodic amorphous cell of about 72 metal atoms, made self-consistent at the one k-point (¼, ¼, ¼). Each run begins with a rough one in PBEsol, which in a charged cell gives a BRMIX warning, as it starts from neutral atoms. Every run is a single point at a structure that r²SCAN relaxed in our DFT code, in a cell that a learned potential had quenched. A defect's structure is a minimum from a search about one site. It needn't be the lowest there, nor its charge the stable one. The cell has one defect for about 100 O, and a uniform background cancels any charge. Its O are matched to the perfect film's by the least movement, which also names any vacant site, and a distance from the defect is from the nearest of that site and its H. r²SCAN and LAK are meta-GGAs, and HSE06 is a screened hybrid. A quadrupole coupling, as NMR sees it, is C_Q = eQV_zz/h, where V_zz is the largest principal value in size of the electric field gradient at the nucleus, with the atoms at rest and no spin. η is that tensor's asymmetry, from 0 to 1, and near 1 the sign of C_Q means little. Q is 2.85783 for ²H, −25.58 for ¹⁷O, 772 for ¹¹⁵In, 107 for ⁷¹Ga and 122 for ⁶⁷Zn, in mb (Pyykkö, Mol. Phys. 116, 1328, 2018), the last good to 8%. The cores are frozen, so their polarisation is left out. The atoms described are any H, any hydroxyl's O, the nearest metal to any H on metal and, where electrons are trapped, the nearby metal or pair of metals whose spheres gain most s electrons in r²SCAN. Beside an H, those must also match the metals that hold the electrons in our DFT code. If that leaves no O or no metal, the most changed one is added, which is that within 4 Å whose 1s level the defect moves most, up or down. In, Ga and Zn count as bonded to O within 2.65, 2.35 and 2.5 Å, and to H within 2.45, 2.2 and 2.25, and H to O within 1.3.", "film's_making": "The film is modelled by 8 cubic, periodic and stoichiometric cells of 180 atoms, with no surface and no hydrogen of their own. A learned potential cooled each from a melt, at 10 K/ps from 1,900 to 700 K, at no pressure. r²SCAN relaxed the cells to zero pressure, though a cube keeps a shear stress of about 1 GPa, and aged them: it put a vacancy (neutral, and +2) or a proton at each O, or a hydride beside each metal atom, relaxed, undid that and relaxed again, and kept any form that was over 0.04 eV lower with no O–O or metal–metal bond. A wider search can still find lower ones. A sputtered or ALD film isn't made so, and its structure may differ.", "known_errors": "Against PySCF's r²SCAN with all electrons in 11 small molecules, the gradients at In, Ga and Zn were on average 10 to 12% too small with the usual potentials, and 2 to 4% with semicore ones, which free the next s and p shells. With either they were about 4% too small at O, and 3% too large at H. In four cells of amorphous InGaZnO₄, semicore potentials raised In's by 10%, Ga's by 9% and Zn's by 4%. No value here is corrected for that. In five defects' cells with the usual potentials, a cutoff of 600 eV or four k-points moved an element's in r²SCAN by under 1% on average. No larger cell was tried, and no second code has repeated a film.", "lab_check": "Against seven measured couplings of Zn, Ga and O in crystalline oxides and hydroxides, r²SCAN's median miss was 20%, which misses our bar of 15%, LAK's 20% and HSE06's 18%. r²SCAN's were 20 to 26% too small at three Ga, 43% at the one Zn, and up to 17% too large at three O. With semicore potentials, which we tried afterwards, its median miss was 18%. We found none at In or H, or in a film.", "series": "Quadrupole couplings: oxygen vacancies in amorphous In–Ga oxide (In:Ga = 3:1)", "cell": {"name": "cell 1, site 87", "atoms_with_no_defect": "In54 Ga18 O108", "side_Å": 13.27, "film's_density_g/cm³": 6.51}, "charge": "+2", "metals_about_the_vacant_site_in_the_perfect_film": "In3", "atoms_within_4_Å_of_the_defect_or_described_below,_by_their_numbers_in_this_cell,_xyz_in_Å": "the vacant site: 0.00 0.00 0.00; O 175: -0.42 -0.05 -1.53; In 25: -2.06 0.79 -0.49; In 46: 0.41 1.48 1.85; In 38: 0.15 -2.16 -1.19; In 8: 1.45 0.64 -2.28; O 88: -1.59 1.85 1.33; O 167: -1.44 -2.50 0.20; O 123: 2.43 1.09 1.16; O 72: 2.06 -1.34 -1.63; O 84: 0.90 -2.54 1.73; O 91: 0.86 3.14 0.49; O 153: -1.81 2.63 -1.35; O 90: -3.41 -0.25 0.76; O 159: 1.01 0.21 3.41; Ga 58: -2.67 -1.88 1.64; O 166: 3.23 1.44 -1.32; O 83: -3.38 -0.05 -1.94; Ga 61: 2.82 2.69 0.22; O 162: -2.38 -0.65 3.05; In 35: -1.85 -0.59 -3.43; O 139: -0.60 -2.32 -3.15; O 95: 0.82 2.70 -2.81", "about_this_form": ["The perfect film here is a lower form of the cell, to which the search for this defect led."], "nuclei": [{"nucleus": "¹⁷O of atom 175", "is": "the most changed O within 4 Å", "neighbours_(and_how_many_O_each_metal_has)": "In at 2.12 Å (5 O), In at 2.13 Å (5 O), In at 2.21 Å (5 O), In at 2.44 Å (6 O)", "from_the_defect_Å": 1.59, "in_the_perfect_film": "In at 2.05 Å (5 O), In at 2.09 Å (6 O), In at 2.25 Å (6 O), In at 2.47 Å (6 O)", "moved_from_there_Å": 1.25, "in_the_perfect_film_in_r²SCAN": {"C_Q_MHz": -3.17, "η": 0.14}, "C_Q_MHz": {"r²SCAN": -2.79, "LAK": -2.58, "HSE06": -2.97}, "η": {"r²SCAN": 0.21, "LAK": 0.11, "HSE06": 0.27}}, {"nucleus": "¹¹⁵In of atom 8", "is": "the most changed metal within 4 Å", "neighbours": "O at 2.09, 2.13, 2.17, 2.17 and 2.22 Å; nearest metal In at 3.23 Å", "from_the_defect_Å": 2.77, "in_the_perfect_film": "O at 2.05, 2.13, 2.14, 2.16 and 2.27 Å; nearest metal In at 3.23 Å", "moved_from_there_Å": 0.13, "in_the_perfect_film_in_r²SCAN": {"C_Q_MHz": 291, "η": 0.7}, "C_Q_MHz": {"r²SCAN": 250, "LAK": 245, "HSE06": 264}, "η": {"r²SCAN": 0.83, "LAK": 0.84, "HSE06": 0.84}}], "other_atoms_within_4_Å": {"columns": "the atom (and its neighbours), its distance from the defect in Å, C_Q in MHz in the perfect film in r²SCAN, the same here in r²SCAN, LAK and HSE06, and η here in r²SCAN", "rows": ["In 25 (5 O, was 6 O) 2.26 263 251 246 263 0.35", "In 46 (5 O, was 6 O) 2.40 154 242 238 257 0.82", "In 38 (5 O) 2.47 -144 193 190 202 0.22", "O 88 (In4, was In5) 2.78 1.89 -3.12 -3.12 -3.17 0.97", "O 167 (In2Ga2) 2.89 2.72 3.12 2.96 3.29 0.86", "O 123 (In2Ga, was In3Ga) 2.91 3.63 4.39 4.10 4.61 0.23", "O 72 (In3) 2.95 3.82 3.52 3.17 3.79 0.42", "O 84 (In2Ga) 3.20 5.01 5.08 4.72 5.34 0.38", "O 91 (In3Ga) 3.30 -2.22 -2.01 -1.89 -2.10 0.65", "O 153 (In3) 3.46 4.07 4.79 4.44 5.03 0.28", "O 90 (In3Ga) 3.50 0.72 0.71 0.74 0.68 0.82", "O 159 (In4) 3.56 2.11 2.68 2.57 2.76 0.88", "Ga 58 (5 O) 3.66 18.2 21.7 21.8 22.4 0.44", "O 166 (In3Ga) 3.78 1.62 1.45 1.38 1.53 0.49", "O 83 (In4) 3.89 -1.24 2.03 -1.92 -2.14 0.99", "Ga 61 (5 O) 3.90 -28.0 27.7 28.0 28.4 0.97", "O 162 (In2Ga) 3.92 -4.09 -4.10 -3.82 -4.30 0.75", "In 35 (6 O) 3.95 -211 -104 -104 -109 0.97", "O 139 (In2Ga) 3.96 5.39 4.06 3.72 4.26 0.23", "O 95 (In4) 3.98 2.46 3.07 2.86 3.19 0.52"]}, "run_times": ["r²SCAN ground state, with core levels and field gradients, in VASP, 2 runs (179 to 180 atoms): 783 to 870 s each on 16 vCPUs (AMD EPYC).", "LAK ground state, with core levels and field gradients, in VASP (179 atoms): 765 s on 16 vCPUs (Intel Xeon).", "HSE06 ground state, with core levels and field gradients, in VASP (179 atoms): 3,434 s on 16 vCPUs (AMD EPYC)."]}